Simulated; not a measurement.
{"formula": "HfIrBi", "space_group": "F-43m", "property": "Mössbauer parameters", "of": {"nucleus": "193Ir"}, "method": {"name": "r²SCAN", "program": "dft", "known_error": "In our tests its isomer shifts missed 7 measured ones by 0.12 mm/s on average, of a range of 2.5, but none was in an alloy."}, "notes": ["The parameters are for atoms at rest. They are calculated with harder PAW data than usual. Velocities are for the γ ray of 73 keV.", "The isomer shift is against Ir metal, from the density at the nucleus by a straight line that is fitted to the measured shifts of 7 sites. So few sites make the known error itself unsure, and five of them are complex ions, which we calculated in salts of our own choice.", "The line was fitted to shifts from −2.26 to +0.26 mm/s, so one outside that range may be further off.", "The values leave out spin–orbit coupling."], "caution": "The crystal's structure or ground state is in some doubt; see the notes after the results.", "values": {"sites": {"Ir": {"isomer_shift_mm_per_s": 0.37, "quadrupole_splitting_mm_per_s": 0}}}, "structure": {"cell": {"a": 6.417}, "sites": [["Hf", "4a", 0, 0, 0], ["Ir", "4c", 0.25, 0.25, 0.25], ["Bi", "4b", 0.5, 0.5, 0.5]], "relaxed_in": "r²SCAN", "starting_structure": "a calculated one from the Alexandria database"}, "ground_state": {"method": "r²SCAN", "program": "dft", "energy_above_hull_meV_per_atom": 0, "magnetic_order": "none"}, "notes_on_the_results": {"notes": ["By Löwdin's projections, Ir's d orbitals hold 8.17 electrons. These counts move charge from anions to cations, so they compare only between sites with like neighbours, and to about 0.03 electron.", "The remaining notes are on the crystal's structure and ground state.", "The ground state's bands, in r²SCAN, touch or overlap only slightly, and that functional can close a real gap."]}, "run_times": {"this_property": ["r²SCAN single point with electric field gradients, 2 runs (3 atoms, 800 eV cutoff): 34 s (18×18×18 k-mesh) and 77 s (25×25×25 k-mesh) on 4 vCPUs (AMD EPYC).", "r²SCAN single point (3 atoms, 15×15×15 k-mesh): 11 s on 4 vCPUs (AMD EPYC).", "Together these used 8.1 vCPU-minutes."]}}